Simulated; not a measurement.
{"formula": "Rb2Na3InI6", "space_group": "C2/m", "property": "electric field gradients and quadrupole couplings", "method": {"name": "r²SCAN+rVV10", "program": "dft", "known_error": "In our tests on 74 crystals, 83 quadrupole couplings of various elements lay typically 10% from the measured ones, and within 25% four times in five, though small ones can be far off."}, "notes": ["The gradients are for atoms at rest. Vzz is the tensor's principal value of largest size. A coupling is the size of eQVzz/h, for the isotope's tabulated quadrupole moment Q (Stone, IAEA, INDC(NDS)-0833, 2021). A site's number counts its element's sites in the structure's order.", "Spin–orbit coupling is left out, which can move the gradients at and beside In and I. In our tests it moved some heavy elements' by next to nothing, and Bi's in Bi₂Se₃ by over half.", "The remaining notes are on the crystal's structure and ground state.", "The gap of a halide in r²SCAN+rVV10 is typically 25 to 35% too narrow, by our tests."], "caution": "Some of these results are doubtful; see the notes after them.", "structure": {"cell": {"a": 21.113, "b": 4.734, "c": 9.725, "beta": 105.69}, "sites": [["Rb", "4i", 0.335, 0, 0.172], ["Na", "2a", 0, 0, 0], ["Na", "4i", 0.3328, 0, 0.6675], ["In", "2c", 0, 0, 0.5], ["I", "4i", 0.1587, 0, 0.1012], ["I", "4i", 0.1715, 0, 0.5585], ["I", "4i", 0.491, 0, 0.7601]], "relaxed_in": "r²SCAN+rVV10", "starting_structure": "a calculated one from the Alexandria database"}, "values": {"sites": {"Rb": {"Vzz_1e21_V_per_m2": -1.92, "asymmetry": 0.15, "isotope": "87Rb", "quadrupole_coupling_size_MHz": 6.2, "highest_NQR_line_MHz": 3.11}, "Na1": {"Vzz_1e21_V_per_m2": -0.184, "asymmetry": 0.49, "isotope": "23Na", "quadrupole_coupling_size_MHz": 0.463, "highest_NQR_line_MHz": 0.241}, "Na2": {"Vzz_1e21_V_per_m2": 0.123, "asymmetry": 0.67, "isotope": "23Na", "quadrupole_coupling_size_MHz": 0.31, "highest_NQR_line_MHz": 0.166}, "In": {"Vzz_1e21_V_per_m2": -1.21, "asymmetry": 0.19, "isotope": "115In", "quadrupole_coupling_size_MHz": 22.5, "highest_NQR_line_MHz": 3.75}, "I1": {"Vzz_1e21_V_per_m2": -0.85, "asymmetry": 0.96, "Vzz_axis": "at 77° to its shortest bond (to Na)", "isotope": "127I", "quadrupole_coupling_size_MHz": 14.2, "highest_NQR_line_MHz": 3.78}, "I2": {"Vzz_1e21_V_per_m2": 6.07, "asymmetry": 0.06, "Vzz_axis": "towards a neighbouring In", "isotope": "127I", "quadrupole_coupling_size_MHz": 101, "highest_NQR_line_MHz": 30.3}, "I3": {"Vzz_1e21_V_per_m2": -6.54, "asymmetry": 0.44, "Vzz_axis": "along its bonds to Na and Rb", "isotope": "127I", "quadrupole_coupling_size_MHz": 109, "highest_NQR_line_MHz": 31.5}}}, "ground_state": {"method": "r²SCAN+rVV10", "program": "dft", "energy_above_hull_meV_per_atom": 28, "magnetic_order": "none"}, "notes_on_the_results": {"notes": ["By Löwdin's projections, I1's p orbital along the axis of Vzz holds 1.91 electrons, and the two across it 1.91 each on average; I2's p orbital along the axis of Vzz holds 1.83 electrons, and the two across it 1.91 each on average; I3's p orbital along the axis of Vzz holds 1.90 electrons, and the two across it 1.82 each on average. These counts move charge from anions to cations, so they compare only between sites with like neighbours, and to about 0.03 electron. In our tests an imbalance of under 0.2 electron followed the gradient poorly.", "Where the asymmetry is near 1, Vzz's sign and axis say little."]}, "run_times": {"this_property": ["r²SCAN+rVV10 single point with electric field gradients (12 atoms, 96 k-points): 7 s on 16 vCPUs (AMD EPYC).", "r²SCAN+rVV10 single point (12 atoms, 96 k-points): 21 s on 16 vCPUs (Intel Xeon).", "Together these used 7.5 vCPU-minutes."]}}